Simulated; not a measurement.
{"film": "ScSi", "face": "ScSi(010)", "precursor": "Sc(Me-amd)3", "co_reactants": ["SiH3Cl"], "abbreviations": {"HMe-amd": "N,N'-dimethylacetamidine, C4H10N2", "Me-amd": "N,N'-dimethylacetamidinate, C4H9N2"}, "about": "A calculated cycle of thermal atomic layer deposition (ALD), in growth on one face of the film itself, so it says nothing of nucleation on another material. Its values are calculated, and use a measurement only where they say so. The precursor and the process may never have been tried, and volatility wasn't calculated. * marks an adsorbed species, (g) a gas and (s) a solid. Formulas show which atoms are joined, and no multiple bonds.", "caveat": "In rev-vdW-DF2's tests of this slab with Cl, CO and an adatom, a finer k-mesh than the energies' moved an energy of adsorption by up to 0.01 eV (0.6%), a wider cell (where the site was the same) by 0.007 eV (0.3%), and more held layers by 0.02 eV (1.1%), where the percentages are of those energies' mean size. Its low work function can bring the program's warning of density in the vacuum, but 7.5 Å more vacuum moved the energies of HN(CH₃)₂, CH₃ and Br by at most 0.001 eV (0.1% of their binding).", "series": ["Thermal ALD on ScSi(010) with SiH3Cl, in which the metal's precursor changes", "Thermal ALD on ScSi(010) from Sc(Me-amd)3, in which the co-reactant changes", "Thermal ALD from Sc(Me-amd)3 and SiH3Cl, in which the film or its face changes"], "conditions": "Sc(Me-amd)3 at 10 Pa for 2 s, then SiH3Cl at 100 Pa for 10 s, each followed by 5 s in vacuum.", "method": {"slab": "The slab was cut from the crystal at rev-vdW-DF2's lattice (a = 3.975, b = 9.870, c = 3.658 Å), and is 7.6 Å thick, with its lowest 50% of atoms held and Sc and Si outermost. In rev-vdW-DF2 it had the lowest surface energy of 26 endings of 9 low-index faces that aren't polar, each in its smallest cell, at chemical potentials midway between those of the film's equilibria with its two neighbouring solids.", "dft": "Plane-wave PAW DFT in our DFT code. Each adsorbed fragment and each step was calculated alone on a slab about 11 to 14 Å wide. Learned potentials proposed poses and paths, and rev-vdW-DF2 gave the structures and the adsorbates' harmonic vibrations. r²SCAN+rVV10, optB88-vdW and RPBE are single points on those. optB88-vdW is close kin to rev-vdW-DF2, so their agreement shows little. RPBE has no dispersion, and can leave a molecule unbound on those structures, which acts as a false barrier to its landing, so its kinetics means little for bulky precursors.", "network": "The steps were listed by rule: the loss of each ligand, the scissions of small fragments, chosen transfers of H and of ligands, and the ways to volatile products. A step outside that list may be faster. A metal complex or silane that any of our cycles doses is taken only in the pose in which it lands, even where a step makes it on the face. Some have a form that is lower by 0.2 to about 2 eV, so such a step can be far too slow. A larger ligand breaks down only by the one or two routes that a rough search with the learned potential PET-MAD found easiest, and takes H in one order. That choice matters: for one Ru precursor, adding other cycles' carbon fragments cut the growth 7 to 600 times, and the precursor's own deposition thousands of times.", "rates": "Harmonic transition-state theory, on the adsorbates' own modes less a saddle's lowest, with those under 50 cm⁻¹ raised to that, and ideal gases with their full entropy. There's no tunnelling, and equivalent paths count once. Diffusion and a molecule's landing in its adsorbed state are assumed to have no barrier. An atom joins or leaves a solid, with no barrier, as a bare adatom. On a flat face a lone one usually lies well above the solid, so the last ligand may leave more easily at a real step or island. A metal atom can also do so with one of the face's O, as at a kink, and in a further run with one halogen. Either can give etching, which may or may not be real. Where DFT's layers of a compound film's own elements, or of Al or Zn, gather into islands, atoms also pass straight between those and the solids, which can speed etching as well as growth, though a step's values are a lone adatom's. Other atoms first have to leave theirs.", "simulation": "Our own mean-field rate equations, with 15 sites a nm² and nothing fitted to measurements, ran from the clean face for up to 100 cycles. Residues can go on building up for thousands, so even a growth that isn't marked as still changing may later fall, or stop. By-products never return, one with a metal, Si or B but no C or H leaves no faster than its vapour pressure in that functional allows (where it isn't also a reactant, and the calculated solids and 100 Pa of O2 can make it up; RPBE's is often many powers of ten above the others', and can give false etching), and the face keeps its structure. In a cycle, residues stay on top and block the face, and a solid that their chemical potentials favour is only noted. The precursor was also run by itself, on the steps that all its cycles on this face share, and once more with its metal's carbides, nitrides, oxides and phosphides free to grow and one atomic layer of the film within reach. Any carbon of its own can also become graphite, with no barrier, in a third such run, and in no other. In those three its own O, and its N except on a nitride, are crowded as its other fragments are. No other solid has a surface of its own, so the model can miss the growth of an oxide that ends a real window. The cycles ended sooner only where they repeated exactly, or were very slow to integrate. Any others are marked as still changing if their deposit varied by over 5% plus 0.005 atoms a nm² in the last 30, unless they swing. A swing's mean can depend on the time steps. The metal and each calculated compound of the film's two elements can grow, with no barrier to nucleation or to mixing, though a bare metal atom reaches a compound only through its pure solid, and one atomic layer of the earlier film can react in each cycle, or in the whole of a reactant's run by itself. Many windows rest on that depth. Si or B that nothing takes up stays adsorbed, so its dose limits itself by assumption. Bare foreign adatoms that are under 1e-20 a site name no solid, unless the face also holds islands of them, or bare carbon chains.", "crowding": "A fragment's binding weakens as in DFT's layers of it, or of one with the same two or more atoms other than H, and steeply beyond the densest, which a small cell can make too sharp for a large ligand. Any other, and NH3, is raised by the layer's spreading pressure times its van der Waals footprint, and if it's volatile by at most its binding. Any attraction in DFT's layers is left out, unless single atoms gather into islands. A gas with a calculated vapour pressure counts as volatile above 1e-4 Pa, a sharp switch that can itself start or stop the growth. Only this cycle's own layers lend their curves, so another cycle on this face may crowd the same fragment differently. A molecule that may lie on top of the layer takes almost no room, so one that evaporates slowly can pile up past a layer. A metal complex's saddle is raised as its reactants are, and any other by the mean of its two sides. There are no hydrogen bonds between unlike species, so NH3 and H2O are hindered too much. In 5678 of our rev-vdW-DF2 calculations of a fragment or a saddle in a layer of another, made after this rule was chosen, the mean rise was 0.52 eV, and 0.80 eV by this rule, whose mean error was 0.50 eV (77% of the rises' mean size). 40% of those layers were of O, CO, Cl or F, and 75% on pure metals. A full layer can jam, since a step's products need their whole size in it, which can give a false lack of growth. Growth can be very sensitive to those sizes: making one residue 7% smaller cut one cycle's a hundredfold, and giving fragments that differ only in H their own sizes, in place of one, moved some onsets by over 200 K, in several functionals alike. The model also assumes that H crowds only H, that bare metal atoms crowd only each other, that a co-reactant's own O, N, halogen, Si, B, Al or Zn species crowd only each other (but for O beside a halide or oxide precursor), and that all the rest crowd each other. In DFT's layers those groups do crowd each other. The assumption stands in for a real layer's defects and for reactions on top of it, so the groups' amounts can add up to more than a real face holds. One further run has a single group. Where a layer was calculated in two cells, and its lone fragment binds more strongly in the wider one than in the narrower, that gain is left out, as is any smaller repulsion."}, "checks_against_measurements": ["This model missed our pass mark against published processes (70% of each outcome right, and temperatures within 50 K, better than guessing their median and 75% in order). So did an earlier version, whose cases guided its changes. It ran at its own doses, on flat faces, and is fitted to no case, but wasn't built blind to any. Growth counted, self-limited or not, at any temperature that the paper tried, unless one foreign solid stayed favoured. The figures are rev-vdW-DF2's. Its new cases are too few for a pass. Of 6 processes that grew the metal, it grew it in 3, but all of those are just old cases with one more dose. In 6 that grew an oxide or a nitride, it grew no metal, but nothing else either. For 7 precursors, its temperatures of decomposition were a mean 219 K from the published ones (42% of the absolute temperature; +162 K with its sign), or 120 K (23%; +40 K) if their carbon can become graphite, against 85 K for guessing their median. Many of the published ones are only upper bounds, and one is disputed. On the old cases, which are no test of the changes, it grew the metal in 19 of the 24 that did (RPBE in 4, and rev-vdW-DF2 in 2 if every adsorbate crowds every other), and wrongly in 3 of the 11 that didn't. It was off by 78 K (16%; +58 K) in 18 lowest reported temperatures of growth, against 47 K for guessing, and by 267 K (50%; +255 K) in 8 of decomposition, or 126 K (24%; +37 K) with graphite, against 86 K. Temperatures outside 50 to 650 °C count as those ends, and without graphite 9 of the 15 precursors didn't decompose below 650 °C. Most of the processes that grew the metal burn the ligands of Ru, Rh or Ir, and none confirms the model's growth from a chloride, or of a silicide or an aluminide.", "The model also missed our pass mark on published processes for Co, Cu, Ni, Pt, W and four nitrides, with no silicide or aluminide among them. They were listed beforehand, but the model was then changed after runs on closely related cycles, and a few weren't calculated. In rev-vdW-DF2 it grew the metal in 13 of 15 that did (7 if every adsorbate crowds every other, and 4 in RPBE), though two of those were only a Cu precursor's own decomposition. The count stayed at 13 until more of nitrogen's steps were added, which made it 14, but that came after these results had been seen, so the gain is no test. It grew the metal in just 2 of 12 more that had been set aside as poorer tests. It grew a conducting nitride in 2 of 10 that did, and only from 450 °C. Of 28 that gave an oxide, another nitride or nothing, it wrongly grew the conductor in 11 (4 with that crowding), and nothing in 14. With O₂ or O₃ as the only co-reactant, all 12 processes of Co, Cu, Ni and W really gave oxides, but it gave the metal in 7. It was off by a mean 122 K (23% of the absolute temperature; +89 K with its sign) in 11 lowest reported temperatures of growth, most of all on the nitrides, against 79 K for guessing their median. In 11 temperatures of decomposition, many only bounds and none on Cu or Ni, it was off by 264 K (51%; +264 K), or 135 K (26%; +84 K) with graphite, against 66 K. Those figures count as 650 °C the 2 that didn't grow below that, and the 7 that didn't decompose (1 with graphite).", "Against the tabulated enthalpies of 26 whole reactions of 12 precursors (halides, carbonyls and RuO₄), for each molecule of precursor, the mean absolute error was 1.57 eV (47% of the mean size) in rev-vdW-DF2, 1.59 (47%) in r²SCAN+rVV10, 1.94 (57%) in optB88-vdW and 1.76 (52%) in RPBE. Every one was too far uphill in every method, so the methods' spread doesn't show this error. VASP repeated three of them in all but RPBE, and was a further 0.05 to 0.36 eV uphill (2% to 13% of the error). In rev-vdW-DF2, 93 differences between them of over 0.3 eV (5.1 on average) were 15% off, and 95% had the right sign. So rev-vdW-DF2 missed our pass mark (0.5 eV and 15%). For 3 that burn two precursors' ligands, the mean absolute error was 5.53 eV (8.9% of the mean size) in rev-vdW-DF2, 4.46 (7.1%) in r²SCAN+rVV10, 5.67 (9.1%) in optB88-vdW and 4.88 (7.8%) in RPBE. So rev-vdW-DF2 missed our pass mark (the same).", "Against 15 barriers of small molecules on Ru, Rh, Ir and NiAl, derived from measurements (three are those of functionals that match molecular beams, one of them RPBE), the mean absolute error was 0.41 eV (46% of the mean size) in rev-vdW-DF2, 0.50 (55%) in r²SCAN+rVV10, 0.35 (39%) in optB88-vdW and 0.16 (18%) in RPBE. On average rev-vdW-DF2 put the 7 from the gas 0.56 eV (77%) too low, the 5 splittings on the surface 0.29 eV (31%) too low and the 3 recombinations 0.28 eV (22%) too high. In rev-vdW-DF2, 29 differences between them of over 0.2 eV (0.87 on average) were 58% off, and 86% had the right sign. So rev-vdW-DF2 missed our pass mark (0.2 eV and 25%, with differences under 50% off and 85% right in sign). RPBE met it. Trends between faces are barely tested. No measured case had a halogen, a precursor or a large ligand, or was on Mo or a silicide.", "Against 9 binding energies of H, O and small molecules on Ru, Rh and Ir, derived from measurements, the mean absolute error was 0.33 eV (29% of the mean size) in rev-vdW-DF2, 0.49 (43%) in r²SCAN+rVV10, 0.33 (29%) in optB88-vdW and 0.29 (25%) in RPBE. In rev-vdW-DF2, all of them were too strong. RPBE's error is mostly that of NH₃ and two alkanes, which it binds too weakly or not at all. In rev-vdW-DF2, 7 differences between them of over 0.2 eV (0.61 on average) were 25% off, and 100% had the right sign. So rev-vdW-DF2 missed our pass mark (0.2 eV and 25%, with differences under 50% off and 85% right in sign). Trends between faces are barely tested. No measured case had a halogen, a precursor or a large ligand, or was on Mo or a compound."], "this_network": {"fragments": 78, "steps": {"with a saddle": 102, "with no saddle on their lowest proposed path": 8, "with an estimated top": 5, "dropped, since a fragment of theirs falls apart by itself": 5, "left out for want of a value": 2}, "layers": 17, "left_out": ["SiCl* + H* → HCl* + Si*", "SiHCl* → SiCl* + H*"]}, "how_steps_are_given": "Each functional's list is the reaction energy and the barrier (electronic, in eV), and log10 of the rate constant per second at 200, 300 and 400 °C. All are for the bare face, and count from reactants that lie apart, so crowding changes them. A rate is the constant times each reactant's coverage, and a landing's is for one site at its dose's pressure. The bonds and the prefactor are rev-vdW-DF2's, and the prefactor goes with the electronic barrier at 300 °C. The lists of fastest steps rank only scissions, chosen transfers and desorption, and not additions or most other reverse steps, which may be faster.", "cycle": {"simulation": "rev-vdW-DF2's at 400 °C", "outcome": "no growth of ScSi, with solid SiC favoured", "route": "A closed route for one unit of film, which doesn't run at any useful rate. It's pieced together from the commonest steps in any of that simulation's cycles, with a preference for taking up a co-reactant and for ordinary by-products.", "net": {"reaction": "Sc(Me-amd)3(g) + SiH3Cl(g) → ScSi(s) + 3 C2H4(g) + 6 HCN(g) + 11/2 H2(g) + HCl(g)", "electronic energy, and free energy at 200, 300 and 400 °C with each gas at 1 bar, in eV": {"rev-vdW-DF2": [15.2, 4.39, 2.5, 0.6], "r²SCAN+rVV10": [16.61, 5.8, 3.91, 2.01], "optB88-vdW": [15.01, 4.21, 2.31, 0.41], "RPBE": [12.62, 1.81, -0.09, -1.99]}, "agreement": "The functionals disagree on the sign at 300 °C, where they differ by up to 4.00 eV, or 182% of its mean size.", "by_other_methods": {"about": "Enthalpy at 298 K, partly from measurement. The gases and the solid's free atoms are in each method, in Gaussians, with rev-vdW-DF2's vibrations. The atoms condense by their elements' measured enthalpies of sublimation (CRC Handbook, 2000), and a compound forms from its elements in rev-vdW-DF2. It has no spin–orbit coupling, whose lowering of a heavy atom would put deposition further downhill. No rate or simulation uses it. Against the tabulated enthalpies of 12 reductions of gaseous halides and oxides by H₂, the mean absolute error was 0.46 eV (20% of the mean size) in ωB97M-V, 0.55 (23%) in ωB97M(2) and 0.35 (15%) in CCSD(T). So ωB97M-V missed our pass mark (0.5 eV and 15%). On the 26 reactions by which the slabs' methods were checked, the mean absolute error was 0.72 eV (21% of the mean size) in ωB97M-V, 0.85 (25%) in ωB97M(2) and 0.32 (9.4%) in CCSD(T). On the 3 that burn ligands, the mean absolute error was 1.68 eV (2.7% of the mean size) in ωB97M-V, 1.68 (2.7%) in ωB97M(2) and 0.32 (2.1%) in CCSD(T) (on the 1 that gave a value). No scored case had Rh or Ir.", "enthalpy_at_25_°C_eV": {"ωB97M-V": 13.01, "ωB97M(2)": 12.63}}}, "doses": [{"dose": "Sc(Me-amd)3", "sum": "Sc(Me-amd)3(g) → Sc(CH3NC(CH3)NCH2)(Me-amd)* + 2 HCN(g) + 4 H2(g) + C2*", "steps": [{"step": "Sc(Me-amd)3(g) → Sc(Me-amd)3*", "rev-vdW-DF2": [-4.05, 0.0, 3.7, 3.6, 3.6], "r²SCAN+rVV10": [-4.23, 0.0, 3.7, 3.6, 3.6], "optB88-vdW": [-4.31, 0.0, 3.7, 3.6, 3.6], "RPBE": [-0.87, 0.0, 2.0, 0.5, -0.4]}, {"step": "Sc(Me-amd)3* → Sc(CH3NC(CH3)NCH2)(Me-amd)2* + H*", "rev-vdW-DF2": [0.03, 1.11, 3.8, 5.6, 6.8], "r²SCAN+rVV10": [0.01, 1.21, 2.7, 4.6, 6.0], "optB88-vdW": [-0.02, 1.13, 3.6, 5.4, 6.6], "RPBE": [0.03, 1.17, 3.2, 5.0, 6.3], "bonds_at_the_saddle": "C–H 1.72 Å", "log10_prefactor": 15.3}, {"step": "Sc(CH3NC(CH3)NCH2)(Me-amd)2* → Sc(Me-amd)2* + CH3NC(CH3)NCH2*", "rev-vdW-DF2": [-0.38, 0.78, 4.2, 5.5, 6.4], "r²SCAN+rVV10": [-0.25, 0.84, 3.6, 5.0, 6.0], "optB88-vdW": [-0.34, 0.73, 4.8, 6.0, 6.8], "RPBE": [-0.52, 0.88, 3.2, 4.6, 5.7], "bonds_at_the_saddle": "Sc–N 3.22 Å", "log10_prefactor": 12.4}, {"step": "Sc(Me-amd)2* → Sc(CH3NC(CH3)NCH2)(Me-amd)* + H*", "rev-vdW-DF2": [0.05, 0.97, 4.0, 5.5, 6.6], "r²SCAN+rVV10": [0.01, 1.01, 3.6, 5.2, 6.3], "optB88-vdW": [-0.01, 1.0, 3.7, 5.3, 6.4], "RPBE": [0.06, 1.08, 2.9, 4.5, 5.8], "bonds_at_the_saddle": "C–H 1.68 Å", "log10_prefactor": 14.0}, {"step": "CH3NC(CH3)NCH2* → CH3NC(CH3)N* + CH2*", "rev-vdW-DF2": [-0.04, 1.3, 0.6, 2.9, 4.5], "r²SCAN+rVV10": [-0.09, 1.41, -0.6, 1.9, 3.7], "optB88-vdW": [-0.08, 1.22, 1.4, 3.6, 5.1], "RPBE": [-0.13, 1.29, 0.7, 3.0, 4.7], "bonds_at_the_saddle": "C–N 2.28 Å", "log10_prefactor": 14.3}, {"step": "CH3NC(CH3)N* → CH3CNCH3* + N*", "rev-vdW-DF2": [0.52, 1.04, 1.6, 3.4, 4.7], "r²SCAN+rVV10": [0.6, 1.09, 1.1, 3.0, 4.3], "optB88-vdW": [0.5, 1.04, 1.5, 3.3, 4.6], "RPBE": [0.79, 1.46, -2.9, -0.3, 1.5], "bonds_at_the_saddle": "C–N 1.95 Å", "log10_prefactor": 12.5}, {"step": "CH3CNCH3* → CH3NCCH2* + H*", "rev-vdW-DF2": [-0.31, 0.74, 5.6, 6.7, 7.4], "r²SCAN+rVV10": [-0.33, 0.8, 5.0, 6.1, 7.0], "optB88-vdW": [-0.32, 0.76, 5.4, 6.5, 7.3], "RPBE": [0.05, 1.14, 1.3, 3.1, 4.4], "bonds_at_the_saddle": "C–H 1.71 Å", "log10_prefactor": 13.1}, {"step": "CH3NCCH2* → CH3NCCH* + H*", "rev-vdW-DF2": [-0.14, 0.87, 5.5, 6.9, 7.8], "r²SCAN+rVV10": [-0.17, 0.9, 5.1, 6.6, 7.6], "optB88-vdW": [-0.21, 0.82, 6.0, 7.3, 8.2], "RPBE": [-0.19, 0.87, 5.4, 6.8, 7.8], "bonds_at_the_saddle": "C–H 1.86 Å", "log10_prefactor": 14.5}, {"step": "CH3NCCH* → CH3N* + CHC*", "rev-vdW-DF2": [0.88, 1.4, -0.9, 1.6, 3.3], "r²SCAN+rVV10": [0.93, 1.47, -1.7, 0.9, 2.8], "optB88-vdW": [0.81, 1.34, -0.3, 2.1, 3.7], "RPBE": [0.96, 1.49, -1.9, 0.7, 2.6], "bonds_at_the_saddle": "C–N 2.18 Å", "log10_prefactor": 13.8}, {"step": "CH3N* → CH2N* + H*", "rev-vdW-DF2": [-0.01, 0.71, 7.3, 8.3, 9.0], "r²SCAN+rVV10": [-0.01, 0.77, 6.7, 7.8, 8.6], "optB88-vdW": [-0.07, 0.71, 7.2, 8.3, 9.0], "RPBE": [-0.14, 0.65, 7.9, 8.8, 9.5], "bonds_at_the_saddle": "C–H 1.69 Å", "log10_prefactor": 14.5}, {"step": "CH2N* → HCN* + H*", "rev-vdW-DF2": [0.19, 0.78, 5.9, 7.1, 7.9], "r²SCAN+rVV10": [0.18, 0.86, 5.0, 6.4, 7.3], "optB88-vdW": [0.11, 0.78, 5.9, 7.1, 7.9], "RPBE": [0.17, 0.87, 4.9, 6.3, 7.2], "bonds_at_the_saddle": "C–H 1.60 Å", "log10_prefactor": 13.9}, {"step": "CHC* → C2* + H*", "rev-vdW-DF2": [-0.18, 0.83, 5.2, 6.5, 7.5], "r²SCAN+rVV10": [-0.22, 0.86, 4.8, 6.2, 7.2], "optB88-vdW": [-0.19, 0.89, 4.5, 6.0, 7.0], "RPBE": [-0.1, 0.98, 3.6, 5.2, 6.3], "bonds_at_the_saddle": "C–H 1.62 Å", "log10_prefactor": 13.8}, {"step": "CH2* → CH* + H*", "rev-vdW-DF2": [-0.17, 0.93, 4.3, 5.8, 6.9], "r²SCAN+rVV10": [-0.21, 1.01, 3.5, 5.1, 6.3], "optB88-vdW": [-0.22, 0.93, 4.3, 5.8, 6.9], "RPBE": [-0.18, 1.0, 3.5, 5.2, 6.3], "bonds_at_the_saddle": "C–H 1.65 Å", "log10_prefactor": 14.0}, {"step": "CH* → C* + H*", "rev-vdW-DF2": [0.51, 1.23, 0.9, 3.0, 4.5], "r²SCAN+rVV10": [0.59, 1.33, -0.1, 2.2, 3.8], "optB88-vdW": [0.5, 1.21, 1.2, 3.2, 4.7], "RPBE": [0.7, 1.29, 0.3, 2.5, 4.1], "bonds_at_the_saddle": "C–H 1.84 Å", "log10_prefactor": 13.8}, {"step": "C* + N* → CN*", "rev-vdW-DF2": [-0.91, 1.04, 2.2, 4.1, 5.5], "r²SCAN+rVV10": [-1.04, 1.02, 2.4, 4.3, 5.6], "optB88-vdW": [-0.96, 1.01, 2.5, 4.4, 5.7], "RPBE": [-1.39, 0.86, 4.1, 5.7, 6.8], "bonds_at_the_saddle": "C–N 2.06 Å", "log10_prefactor": 13.2}, {"step": "CN* + H* → HCN*", "rev-vdW-DF2": [0.59, 1.15, 0.8, 2.9, 4.3], "r²SCAN+rVV10": [0.69, 1.25, -0.4, 1.9, 3.5], "optB88-vdW": [0.64, 1.23, -0.2, 2.1, 3.7], "RPBE": [0.65, 1.23, -0.1, 2.1, 3.7], "bonds_at_the_saddle": "C–H 1.42 Å", "log10_prefactor": 13.0}, {"step": "HCN* → HCN(g)", "times": "2", "rev-vdW-DF2": [1.78, 1.78, -2.2, 1.1, 3.3], "r²SCAN+rVV10": [1.89, 1.89, -3.3, 0.1, 2.5], "optB88-vdW": [1.86, 1.86, -3.0, 0.3, 2.7], "RPBE": [1.28, 1.28, 3.1, 5.4, 7.0], "log10_prefactor": 16.7}, {"step": "2 H* → H2*", "times": "4", "rev-vdW-DF2": [0.55, 1.13, 2.1, 4.2, 5.7], "r²SCAN+rVV10": [0.62, 1.21, 1.3, 3.5, 5.1], "optB88-vdW": [0.6, 1.19, 1.5, 3.7, 5.2], "RPBE": [0.55, 1.19, 1.5, 3.7, 5.2], "bonds_at_the_saddle": "H–H 1.36 Å", "log10_prefactor": 14.1}, {"step": "H2* → H2(g)", "times": "4", "rev-vdW-DF2": [0.22, 0.22, 11.9, 12.1, 12.3], "r²SCAN+rVV10": [0.24, 0.24, 11.7, 11.9, 12.1], "optB88-vdW": [0.22, 0.22, 11.8, 12.1, 12.2], "RPBE": [0.05, 0.05, 13.0, 13.1, 13.1], "log10_prefactor": 14.0}]}, {"dose": "SiH3Cl", "sum": "Sc(CH3NC(CH3)NCH2)(Me-amd)* + SiH3Cl(g) + C2* → ScSi(s) + 3 C2H4(g) + 4 HCN(g) + 3/2 H2(g) + HCl(g)", "steps": [{"step": "Sc(CH3NC(CH3)NCH2)(Me-amd)* → Sc(Me-amd)* + CH3NC(CH3)NCH2*", "rev-vdW-DF2": [1.68, 2.13, -9.7, -5.8, -3.1], "r²SCAN+rVV10": [1.64, 2.12, -9.6, -5.8, -3.0], "optB88-vdW": [1.69, 2.1, -9.4, -5.6, -2.9], "RPBE": [1.36, 2.08, -9.1, -5.4, -2.7], "bonds_at_the_saddle": "Sc–N 3.59 Å", "log10_prefactor": 12.9}, {"step": "Sc(Me-amd)* → Sc(CH3NC(CH3)NCH2)* + H*", "rev-vdW-DF2": [0.11, 1.01, 3.6, 5.2, 6.3], "r²SCAN+rVV10": [0.11, 1.07, 2.9, 4.6, 5.8], "optB88-vdW": [0.07, 1.01, 3.6, 5.2, 6.3], "RPBE": [0.16, 1.1, 2.6, 4.4, 5.6], "bonds_at_the_saddle": "C–H 1.71 Å", "log10_prefactor": 14.1}, {"step": "Sc(CH3NC(CH3)NCH2)* → Sc* + CH3NC(CH3)NCH2*", "rev-vdW-DF2": [1.33, 1.63, -4.8, -1.7, 0.4], "r²SCAN+rVV10": [1.5, 1.83, -6.8, -3.5, -1.1], "optB88-vdW": [1.31, 1.59, -4.3, -1.4, 0.7], "RPBE": [1.13, 1.56, -4.0, -1.1, 0.9], "bonds_at_the_saddle": "Sc–N 4.23 Å", "log10_prefactor": 12.6}, {"step": "CH3NC(CH3)NCH2* → CH3NC(CH3)N* + CH2*", "times": "2", "values": "as above"}, {"step": "CH3NC(CH3)N* → CH3CNCH3* + N*", "times": "2", "values": "as above"}, {"step": "CH3CNCH3* → CH3NCCH2* + H*", "times": "2", "values": "as above"}, {"step": "CH3NCCH2* → CH3NCCH* + H*", "times": "2", "values": "as above"}, {"step": "CH3NCCH* → CH3N* + CHC*", "times": "2", "values": "as above"}, {"step": "SiH3Cl(g) → SiH3Cl*", "rev-vdW-DF2": [-1.24, 0.0, 5.0, 5.0, 4.9], "r²SCAN+rVV10": [-1.3, 0.0, 5.0, 5.0, 4.9], "optB88-vdW": [-1.2, 0.0, 5.0, 5.0, 4.9], "RPBE": [-0.63, 0.0, 5.0, 5.0, 4.9]}, {"step": "SiH3Cl* → SiH3* + Cl*, with no saddle by assumption", "note": "Many starts of SiH3Cl* fell apart as they relaxed on the learned potential PET-MAD, so the simulation lets it split and rejoin with no saddle, beside any path that has one. DFT didn't test that.", "reaction_energy_eV": {"rev-vdW-DF2": -1.53, "r²SCAN+rVV10": -1.62, "optB88-vdW": -1.69, "RPBE": -1.59}}, {"step": "CH3N* → CH2N* + H*", "times": "2", "values": "as above"}, {"step": "CH2N* → HCN* + H*", "times": "2", "values": "as above"}, {"step": "SiH3* → SiH2* + H*", "rev-vdW-DF2": [-0.17, 0.23, 10.7, 10.9, 11.1], "r²SCAN+rVV10": [-0.18, 0.24, 10.5, 10.8, 11.0], "optB88-vdW": [-0.1, 0.31, 9.8, 10.2, 10.5], "RPBE": [-0.03, 0.41, 8.7, 9.3, 9.7], "bonds_at_the_saddle": "Si–H 1.97 Å", "log10_prefactor": 12.9}, {"step": "SiH2* → SiH* + H*", "rev-vdW-DF2": [-0.46, 0.2, 11.2, 11.6, 11.8], "r²SCAN+rVV10": [-0.52, 0.22, 11.0, 11.4, 11.7], "optB88-vdW": [-0.5, 0.22, 11.1, 11.5, 11.7], "RPBE": [-0.5, 0.22, 11.0, 11.4, 11.7], "bonds_at_the_saddle": "Si–H 2.05 Å", "log10_prefactor": 13.3}, {"step": "CH2* → CH* + H*", "times": "2", "values": "as above"}, {"step": "SiH* → Si* + H*", "rev-vdW-DF2": [-0.17, 0.4, 9.0, 9.7, 10.2], "r²SCAN+rVV10": [-0.24, 0.42, 8.8, 9.5, 10.1], "optB88-vdW": [-0.21, 0.41, 8.9, 9.6, 10.1], "RPBE": [-0.25, 0.41, 8.9, 9.6, 10.2], "bonds_at_the_saddle": "Si–H 2.40 Å", "log10_prefactor": 13.2}, {"step": "CH* → C* + H*", "times": "2", "values": "as above"}, {"step": "C2* + H* → CHC*", "rev-vdW-DF2": [0.18, 1.01, 2.5, 4.3, 5.6], "r²SCAN+rVV10": [0.22, 1.09, 1.6, 3.6, 5.0], "optB88-vdW": [0.19, 1.08, 1.7, 3.7, 5.1], "RPBE": [0.1, 1.08, 1.7, 3.7, 5.1], "bonds_at_the_saddle": "C–H 1.62 Å", "log10_prefactor": 13.2}, {"step": "CHC* + H* → CH2C*", "times": "3", "rev-vdW-DF2": [-0.16, 0.74, 4.9, 6.3, 7.2], "r²SCAN+rVV10": [-0.18, 0.8, 4.2, 5.7, 6.7], "optB88-vdW": [-0.1, 0.8, 4.3, 5.7, 6.8], "RPBE": [-0.14, 0.82, 4.0, 5.5, 6.6], "bonds_at_the_saddle": "C–H 1.83 Å", "log10_prefactor": 12.7}, {"step": "CH2C* + H* → CH2CH*", "times": "3", "rev-vdW-DF2": [-0.12, 0.76, 5.2, 6.7, 7.7], "r²SCAN+rVV10": [-0.11, 0.84, 4.4, 5.9, 7.0], "optB88-vdW": [-0.12, 0.8, 4.7, 6.2, 7.3], "RPBE": [-0.31, 0.85, 4.3, 5.9, 7.0], "bonds_at_the_saddle": "C–H 1.79 Å", "log10_prefactor": 13.3}, {"step": "CH2CH* + H* → C2H4*", "times": "3", "rev-vdW-DF2": [-0.11, 0.79, 4.8, 6.2, 7.2], "r²SCAN+rVV10": [-0.12, 0.86, 3.9, 5.5, 6.6], "optB88-vdW": [-0.06, 0.84, 4.2, 5.7, 6.8], "RPBE": [-0.1, 0.87, 3.8, 5.4, 6.5], "bonds_at_the_saddle": "C–H 1.87 Å", "log10_prefactor": 13.1}, {"step": "C2H4* → C2H4(g)", "times": "3", "rev-vdW-DF2": [0.91, 0.91, 6.4, 8.1, 9.2], "r²SCAN+rVV10": [1.02, 1.02, 5.3, 7.2, 8.4], "optB88-vdW": [0.96, 0.96, 5.9, 7.6, 8.9], "RPBE": [0.35, 0.35, 12.4, 13.1, 13.1], "log10_prefactor": 16.1}, {"step": "Cl* + H* → HCl(g)", "note": "No minimum was found for HCl*, whose pieces stand for it.", "rev-vdW-DF2": [2.94, 2.94, -15.9, -10.5, -6.7], "r²SCAN+rVV10": [3.12, 3.12, -17.9, -12.1, -8.1], "optB88-vdW": [3.08, 3.08, -17.5, -11.8, -7.8], "RPBE": [2.57, 2.57, -12.0, -7.2, -3.9], "log10_prefactor": 15.3}, {"step": "C* + N* → CN*", "times": "2", "values": "as above"}, {"step": "CN* + H* → HCN*", "times": "2", "values": "as above"}, {"step": "HCN* → HCN(g)", "times": "4", "values": "as above"}, {"step": "2 H* → H2*", "times": "3/2", "values": "as above"}, {"step": "H2* → H2(g)", "times": "3/2", "values": "as above"}, {"step": "Sc* → Sc(s)", "reaction_energy_eV": {"rev-vdW-DF2": -1.38, "r²SCAN+rVV10": -1.45, "optB88-vdW": -1.35, "RPBE": -1.39}}, {"step": "Sc(s) + Si* → ScSi(s)", "reaction_energy_eV": {"rev-vdW-DF2": -1.31, "r²SCAN+rVV10": -1.31, "optB88-vdW": -1.24, "RPBE": -1.1}}]}]}, "competing_reactions": {"fastest_steps_of_each_reactant_and_ligand": {"Sc(Me-amd)3*": [{"step": "Sc(Me-amd)3* → Sc(CH3NC(CH3)NCH2)(Me-amd)2* + H*", "values": "as above"}, {"step": "Sc(Me-amd)3* → Sc(Me-amd)2* + Me-amd*", "note": "Its top is the highest of several saddles.", "rev-vdW-DF2": [-0.8, 0.88, 3.3, 4.8, 5.9], "r²SCAN+rVV10": [-0.72, 0.92, 2.9, 4.5, 5.6], "optB88-vdW": [-0.76, 0.85, 3.7, 5.1, 6.1], "RPBE": [-1.05, 0.87, 3.5, 4.9, 6.0], "bonds_at_the_saddle": "Sc–N 3.28 Å", "log10_prefactor": 12.6}, {"step": "Sc(Me-amd)3* + H* → Sc(Me-amd)2* + HMe-amd*", "note": "Its top is the highest of several saddles.", "rev-vdW-DF2": [0.46, 1.55, -3.4, -0.6, 1.4], "r²SCAN+rVV10": [0.64, 1.64, -4.4, -1.4, 0.8], "optB88-vdW": [0.56, 1.64, -4.4, -1.3, 0.8], "RPBE": [0.28, 1.62, -4.1, -1.1, 1.0], "bonds_at_the_saddle": "Sc–N 2.26 Å, N–H 1.37 Å", "log10_prefactor": 13.1}, {"step": "Sc(Me-amd)3* → Sc(Me-amd)3(g)", "rev-vdW-DF2": [4.05, 4.05, -19.2, -11.8, -6.7], "r²SCAN+rVV10": [4.23, 4.23, -21.1, -13.4, -8.0], "optB88-vdW": [4.31, 4.31, -21.9, -14.1, -8.6], "RPBE": [0.87, 0.87, 13.0, 13.1, 13.1], "log10_prefactor": 23.8}], "SiH3Cl*": [{"step": "SiH3Cl* → SiH3* + Cl*", "note": "Its lowest proposed path had no saddle. Any further barrier is the height of a pose on that path over the lowest one.", "rev-vdW-DF2": [-1.53, 0.0, 13.0, 13.1, 13.1], "r²SCAN+rVV10": [-1.62, 0.0, 13.0, 13.1, 13.1], "optB88-vdW": [-1.69, 0.0, 13.0, 13.1, 13.1], "RPBE": [-1.59, 0.0, 13.0, 13.1, 13.1], "log10_prefactor": 13.1}, {"step": "SiH3Cl* → SiH2Cl* + H*", "note": "Its top isn't a converged saddle, but is held where a learned potential's was.", "rev-vdW-DF2": [-0.59, 8.9, 9.6, 10.1], "r²SCAN+rVV10": [-0.54, 0.45, 8.4, 9.2, 9.7], "optB88-vdW": [-0.71, 0.4, 8.9, 9.5, 10.0], "RPBE": [-0.47, 0.49, 7.9, 8.8, 9.4], "log10_prefactor": 13.1}, {"step": "SiH3Cl* → SiH3Cl(g)", "rev-vdW-DF2": [1.24, 1.24, 2.7, 5.1, 6.7], "r²SCAN+rVV10": [1.3, 1.3, 2.1, 4.6, 6.3], "optB88-vdW": [1.2, 1.2, 3.2, 5.5, 7.0], "RPBE": [0.63, 0.63, 9.2, 10.4, 11.3], "log10_prefactor": 16.0}], "Me-amd*": [{"step": "Me-amd* → CH3NC(CH3)NCH2* + H*", "rev-vdW-DF2": [0.45, 1.42, -0.4, 1.9, 3.6], "r²SCAN+rVV10": [0.49, 1.54, -1.6, 0.9, 2.7], "optB88-vdW": [0.4, 1.45, -0.7, 1.7, 3.4], "RPBE": [0.57, 1.53, -1.6, 0.9, 2.7], "bonds_at_the_saddle": "C–H 1.84 Å", "log10_prefactor": 14.4}, {"step": "Me-amd* → CH3CNCH3* + CH3N*", "rev-vdW-DF2": [0.76, 1.65, -4.0, -1.2, 0.8], "r²SCAN+rVV10": [0.86, 1.8, -5.7, -2.6, -0.3], "optB88-vdW": [0.73, 1.56, -3.2, -0.5, 1.5], "RPBE": [0.98, 2.02, -8.0, -4.5, -2.0], "bonds_at_the_saddle": "N–C 2.12 Å", "log10_prefactor": 13.3}]}, "the_precursor_alone": {"about": "One dose and purge of the precursor on the clean face at 400 °C, in rev-vdW-DF2's simulation.", "gases_given_off_less_taken_up_per_nm2": {"H2(g)": 4.3, "Sc(Me-amd)3(g)": -0.99, "HCN(g)": 0.64, "C2H2(g)": 0.068, "CH3NC(CH3)NCH2(g)": 0.02, "CH3NCCH2(g)": 0.012, "CH3CHNCH3(g)": 0.0064}, "left_on_each_nm2": {"C2*": 1.2, "N*": 1.1, "Sc(CH3NC(CH3)NCH2)(Me-amd)*": 0.98, "C*": 0.26, "CN*": 0.17, "CH3NCCH*": 0.06}, "one_of_its_routes": "Sc(Me-amd)3(g) → Sc(CH3NC(CH3)NCH2)(Me-amd)* + HCN(g) + 9/2 H2(g) + 3/2 C2* + N*", "steps": [{"step": "Sc(Me-amd)3(g) → Sc(Me-amd)3*", "values": "as above"}, {"step": "Sc(Me-amd)3* → Sc(CH3NC(CH3)NCH2)(Me-amd)2* + H*", "values": "as above"}, {"step": "Sc(CH3NC(CH3)NCH2)(Me-amd)2* → Sc(Me-amd)2* + CH3NC(CH3)NCH2*", "values": "as above"}, {"step": "Sc(Me-amd)2* → Sc(CH3NC(CH3)NCH2)(Me-amd)* + H*", "values": "as above"}, {"step": "CH3NC(CH3)NCH2* → CH3NC(CH3)N* + CH2*", "values": "as above"}, {"step": "CH3NC(CH3)N* → CH3CNCH3* + N*", "values": "as above"}, {"step": "CH3CNCH3* → CH3NCCH2* + H*", "values": "as above"}, {"step": "CH3NCCH2* → CH3NCCH* + H*", "values": "as above"}, {"step": "CH3NCCH* → CH3N* + CHC*", "values": "as above"}, {"step": "CH3N* → CH2N* + H*", "values": "as above"}, {"step": "CH2N* → HCN* + H*", "values": "as above"}, {"step": "HCN* → HCN(g)", "values": "as above"}, {"step": "CH2* → CH* + H*", "values": "as above"}, {"step": "CH* → C* + H*", "times": "1/2", "values": "as above"}, {"step": "CH* + C* → CHC*", "times": "1/2", "rev-vdW-DF2": [-0.6, 1.1, 1.7, 3.7, 5.1], "r²SCAN+rVV10": [-0.58, 1.15, 1.1, 3.3, 4.8], "optB88-vdW": [-0.62, 1.08, 1.9, 3.9, 5.3], "RPBE": [-0.8, 0.97, 3.1, 4.9, 6.1], "bonds_at_the_saddle": "C–C 2.33 Å", "log10_prefactor": 13.4}, {"step": "CHC* → C2* + H*", "times": "3/2", "values": "as above"}, {"step": "2 H* → H2*", "times": "9/2", "values": "as above"}, {"step": "H2* → H2(g)", "times": "9/2", "values": "as above"}]}, "by_thermodynamics": {"about": "Each reactant's most favourable overall reaction by itself or with the film, whatever its rate, among the calculated solids and this network's gases, by rev-vdW-DF2's free energy at 300 °C.", "Sc(Me-amd)3": {"reaction": "12 ScSi(s) + Sc(Me-amd)3(g) → 7 ScH2(s) + 6 ScN(s) + 12 SiC(s) + 13/2 H2(g)", "electronic energy, and free energy at 200, 300 and 400 °C with each gas at 1 bar, in eV": {"rev-vdW-DF2": [-19.26, -23.01, -23.17, -23.35], "r²SCAN+rVV10": [-21.31, -25.06, -25.21, -25.4], "optB88-vdW": [-21.29, -25.04, -25.2, -25.38], "RPBE": [-10.32, -14.07, -14.22, -14.41]}, "agreement": "The functionals agree on the sign at 300 °C, where they differ by up to 10.99 eV, or 50% of its mean size."}, "SiH3Cl": {"reaction": "1/3 ScSi(s) + SiH3Cl(g) → 1/3 ScCl3(s) + 4/3 Si(s) + 3/2 H2(g)", "electronic energy, and free energy at 200, 300 and 400 °C with each gas at 1 bar, in eV": {"rev-vdW-DF2": [-1.14, -1.25, -1.26, -1.28], "r²SCAN+rVV10": [-1.18, -1.29, -1.3, -1.32], "optB88-vdW": [-1.24, -1.34, -1.36, -1.38], "RPBE": [-0.63, -0.74, -0.75, -0.77]}, "agreement": "The functionals agree on the sign at 300 °C, where they differ by up to 0.61 eV, or 52% of its mean size."}}, "decomposition_in_the_gas": {"method": "Single points in Gaussian bases in our DFT code, on PBE0-D3(BJ) structures, for the single steps that a search with the learned potential OrbMol-v2 found likeliest. Saddles have transition-state theory's rates, and bonds that break without one a ceiling, from rejoining at every collision. The rates are for 10 Pa of the vapour in 100 Pa of N2, and are forward ones alone, so less is lost where the products rejoin. Surfaces, chains and routes of several steps aren't counted, and can be far faster. Against 5 measured rates of silanes' and aluminium alkyls' eliminations at high pressure, the rates were off by a mean factor of 18.1 in ωB97M-V, 19.8 in PBE0-D3(BJ) and 86.0 in r²SCAN-D4. As free-energy barriers, in ωB97M-V, 8 differences between them of over 0.2 eV (0.68 on average) were 29% off, and 100% had the right sign. So ωB97M-V missed our pass mark (tenfold, with differences under 50% off and 85% right in sign). No transition metal's rate was checked, nor the slowing at low pressure. These rates aren't in the simulation.", "Sc(Me-amd)3": {"fastest_at_400_°C": "Sc(Me-amd)3 → Sc(CH3NC(CH2)NCH3)(Me-amd) + HMe-amd", "log10 of a ceiling on the calculated channels' forward rate per second at 200, 300 and 400 °C": {"ωB97M-V": [-11.9, -6.5, -2.8], "PBE0-D3(BJ)": [-10.9, -5.7, -2.0], "r²SCAN-D4": [-10.8, -5.7, -2.0], "ωB97M(2)": [-12.3, -6.8, -3.0]}}, "SiH3Cl": {"fastest_at_400_°C": "SiH3Cl → SiHCl + H2", "log10 of the calculated channels' forward rate per second at 200, 300 and 400 °C": {"ωB97M-V": [-16.1, -11.2, -7.7], "PBE0-D3(BJ)": [-14.9, -10.2, -6.9], "r²SCAN-D4": [-14.4, -9.8, -6.6], "ωB97M(2)": [-17.2, -12.1, -8.5], "CCSD(T)": [-16.5, -11.5, -8.0]}}}}, "simulated_growth": {"about": "Simulated every 25 °C. Growth is the metal's atoms a nm² in the last cycle, and counts from 0.15. It's unlimited, as in chemical vapour deposition, if it's over 30 or if a dose of the precursor by itself still deposits over a quarter as much after 200 to 1,900 s of it, on the shared steps, which lack any traps or routes that this cycle's add. That deposit may then still be changing, by tenfold or more. What one reactant deposits otherwise is named at about that share, and etching is a net loss of the metal. Such rates assume an endless supply of gas. Self-limited growth needn't be saturated, since the cycle may clear the residues that stop a reactant by itself. A window is where growth is self-limited, the metal's share of the deposit is within 9 at.% of the film's, the precursor doesn't go on depositing with its residues, and no foreign solid is named. One is named only if it's favoured at the end of every dose (in unlimited growth, of the precursor's), among the elements and the incomplete set of compounds, nearly all binary, that were calculated. The face also has to hold over one atom a nm² of each of its foreign elements, even if only in whole ligands, so a solid may be favoured within a window too. Of several, the one that gains most for each of its atoms is named, though another may be more stable. All four functionals put every checked deposition from a halide, a carbonyl or RuO4 too far uphill, by about half of its enthalpy's mean size, so a lack of growth, or etching, may be false even where they agree.", "doubt": "The precursor's carbon has no sink in the model's main runs, so any that stays shuts the face, and limits the growth by assumption. A lack of deposition by the precursor alone, or a window's upper end, is therefore no sign that it's stable. In the other limit, if its carbon can also become graphite with no barrier, which may be too easy, the precursor alone first goes on depositing at 475 °C in rev-vdW-DF2. Only bare C atoms and chains become graphite, so any other fragments can jam the face, and delay that by over 100 K.", "rev-vdW-DF2": {"outcomes": {"50 to 125 °C": "no growth of ScSi, with solid SiC favoured", "150 to 250 °C": "no growth of ScSi, with solid C favoured", "275 to 650 °C": "no growth of ScSi, with solid SiC favoured"}, "°C": [100, 150, 200, 250, 300, 350, 400], "Sc in a cycle": [0, 0, 0, 0, 0, 0, 0.0062], "Si in a cycle": [0, 0, 0, 0, 0, 0, 0.0062], "Sc from the precursor alone, with no sink for its carbon": [0, 0, 0, 0, 0, 0, 0.0056], "Sc from the precursor alone, if its residues can form solids, and its carbon graphite, with no barrier": [0, 0, 0, 0, 0, 0, 0.0086], "C left in broken ligands by its first dose": [4.5, 4.1, 4.6, 7.5, 7.5, 7.5, 7.0], "at_400_°C_where_the_cycles_give_no_growth": {"left_on_each_nm2": {"Si*": 18, "C2*": 4.5, "N*": 2.8, "Sc(CH3NC(CH3)NCH2)(Me-amd)*": 0.32}, "most_limiting_step": "None was confirmed. Making Sc(CH3NC(CH3)NCH2)(Me-amd)* → Sc(Me-amd)* + CH3NC(CH3)NCH2* ten times faster both ways raises the growth a few cycles later from 0.0058 to 0.023, the most of 5 tried that pile up no residue, but that gain fades. Over the last 20 of 200 more cycles the mean growth is 0.0016 with that haste, and 0.0021 without. No other step was followed so long."}}, "r²SCAN+rVV10": {"outcomes": {"50 to 650 °C": "no growth of ScSi, with solid SiC favoured"}, "°C": [100, 150, 200, 250, 300, 350, 400], "Sc in a cycle": [0, 0, 0, 0, 0, 0, 0.005], "Si in a cycle": [0, 0, 0, 0, 0, 0, 0.005], "Sc from the precursor alone, with no sink for its carbon": [0, 0, 0, 0, 0, 0, 0], "Sc from the precursor alone, if its residues can form solids, and its carbon graphite, with no barrier": [0, 0, 0, 0, 0, 0, 0], "C left in broken ligands by its first dose": [4.4, 4.0, 4.1, 4.7, 7.5, 7.5, 7.4], "at_400_°C_where_the_cycles_give_no_growth": {"left_on_each_nm2": {"Si*": 17, "C2*": 4.1, "N*": 3.6, "Sc(CH3NC(CH3)NCH2)(Me-amd)*": 0.28}, "most_limiting_step": "None was confirmed. Making Sc(CH3NC(CH3)NCH2)(Me-amd)* → Sc(Me-amd)* + CH3NC(CH3)NCH2* ten times faster both ways raises the growth a few cycles later from 0.0046 to 0.01, the most of 31 tried that pile up no residue, but that gain fades. Over the last 20 of 200 more cycles the mean growth is 8.3e-05 with that haste, and 0.00048 without. No other step was followed so long."}}, "optB88-vdW": {"outcomes": {"50 to 150 °C": "no growth of ScSi, with solid SiC favoured", "175 to 200 °C": "no growth of ScSi, with solid C favoured", "225 to 650 °C": "no growth of ScSi, with solid SiC favoured"}, "°C": [100, 150, 200, 250, 300, 350, 400], "Sc in a cycle": [0, 0, 0, 0, 0, 0, 0], "Si in a cycle": [0, 0, 0, 0, 0, 0, 0], "Sc from the precursor alone, with no sink for its carbon": [0, 0, 0, 0, 0, 0, 0.0074], "Sc from the precursor alone, if its residues can form solids, and its carbon graphite, with no barrier": [0, 0, 0, 0, 0, 0, 0.013], "C left in broken ligands by its first dose": [4.6, 4.1, 5.2, 7.5, 7.5, 7.4, 6.8], "at_400_°C_where_the_cycles_give_no_growth": {"left_on_each_nm2": {"Si*": 17, "C2*": 4.3, "N*": 3.6, "Sc(CH3NC(CH3)NCH2)(Me-amd)*": 0.15}, "most_limiting_step": "None was confirmed. Making Sc(CH3NC(CH3)NCH2)(Me-amd)* → Sc(Me-amd)* + CH3NC(CH3)NCH2* ten times faster both ways raises the growth a few cycles later from 0.0039 to 0.0086, the most of 29 tried that pile up no residue, but that gain fades. Over the last 20 of 200 more cycles the mean growth is 0.00073 with that haste, and 0.00091 without. No other step was followed so long."}}, "RPBE": {"outcomes": {"50 to 650 °C": "no growth of ScSi"}, "°C": [100, 150, 200, 250, 300, 350, 400], "Sc in a cycle": [0, 0, 0, 0, 0, 0, 0], "Si in a cycle": [0, 0, 0, 0, 0, 0, 0], "Sc from the precursor alone, with no sink for its carbon": [0, 0, 0, 0, 0, 0, 0], "Sc from the precursor alone, if its residues can form solids, and its carbon graphite, with no barrier": [0, 0, 0, 0, 0, 0, 0], "C left in broken ligands by its first dose": [0, 0, 0, 0, 0, 0, 0], "at_400_°C_where_the_cycles_give_no_growth": {"left_on_each_nm2": {"Si*": 16}, "most_limiting_step": "Sc(Me-amd)3* → Sc(CH3NC(CH3)NCH2)(Me-amd)2* + H*, in the dose and purge of Sc(Me-amd)3. Its barrier on the bare face is 1.17 eV. Made ten times faster both ways, it raises the growth a few cycles later from 2.3e-06 to 6.6e-06, the most of 36 tried that pile up no residue. Over the last 20 of 200 more cycles the mean growth is 1.7e-05 with that haste, and 2.3e-06 without."}}, "rev-vdW-DF2, if every adsorbate crowds every other": {"50 to 150 °C": "no growth of ScSi, with solid ScCl3 favoured", "175 to 250 °C": "no growth of ScSi", "275 to 400 °C": "no growth of ScSi, with solid Si3N4 favoured", "425 to 650 °C": "no growth of ScSi"}, "rev-vdW-DF2, if a metal atom can join or leave the film with one halogen, as at a kink": {"50 to 125 °C": "no growth of ScSi, with solid SiC favoured", "150 to 250 °C": "no growth of ScSi, with solid C favoured", "275 to 650 °C": "no growth of ScSi, with solid SiC favoured"}}, "one_simulated_cycle": {"about": "Cycle 100 of rev-vdW-DF2's simulation at 400 °C, on each nm². Only the largest amounts are given.", "doses": [{"dose": "Sc(Me-amd)3", "gases_given_off_less_taken_up": {"H2(g)": 0.021, "HCN(g)": 0.013}, "left_after_its_purge": {"Si*": 18, "C2*": 4.4, "N*": 2.8, "Sc(CH3NC(CH3)NCH2)(Me-amd)*": 0.33, "C*": 0.06}, "change_in_solids": {}}, {"dose": "SiH3Cl", "gases_given_off_less_taken_up": {"H2(g)": 0.04, "HCN(g)": 0.0081, "SiH3Cl(g)": -0.0073, "HCl(g)": 0.0073}, "left_after_its_purge": {"Si*": 18, "C2*": 4.5, "N*": 2.8, "Sc(CH3NC(CH3)NCH2)(Me-amd)*": 0.32, "C*": 0.057}, "change_in_solids": {}}], "atoms_still_piling_up_in_each_cycle": {"C": 0.0082}}, "simulated_window_up_to_400_°C": {"rev-vdW-DF2": "none", "r²SCAN+rVV10": "none", "optB88-vdW": "none", "RPBE": "none", "agreement": "No functional has one.", "rev-vdW-DF2, if every adsorbate crowds every other": "none", "rev-vdW-DF2, if the steps whose tops weren't found have no barrier": "none", "rev-vdW-DF2, if a metal atom can join or leave the film with one halogen, as at a kink": "none"}}